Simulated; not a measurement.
{"formula": "HfZrO4", "space_group": "P-4m2", "property": "point defect", "of": {"defect": "Al on Hf's site"}, "method": {"name": "r²SCAN supercell at one k-point, searched from several starting structures in PBEsol, relaxed in VASP, given its energies by single points in our DFT code, corrected for its size, and set against HSE06's band edges", "program": "VASP 6.6.1 for the supercells' structures, with our DFT code for their energies, our DFT code for the band edges and the permittivity, and pydefect 0.10.1 for the correction", "known_error": "Twenty-four acceptors' levels were 0.26 eV from measured ones on average, and mostly too deep; formation energies were 0.5 eV off for Schottky and Frenkel pairs, nearly all in halides, and a like calculation of neutral oxygen vacancies was 0.8 eV off. All those tests but the oxygen vacancies' had VASP's energies for the supercells, and not our DFT code's. The cells weren't relaxed again in our DFT code, which would usually change the energies only slightly."}, "notes": ["Charges from +3 to −1 were calculated, in a supercell of 60 atoms whose images lie 9.6 Å apart. There, at one mean-value k-point, away from Γ, VASP relaxed 13 defect structures with PBEsol, and then, with r²SCAN, the best at each charge that the defect held. A relaxation stops, often at its first step in the second functional, once it is predicted to gain under 4 meV more in the first or 8 meV in the second, and that gain is counted. One that runs out of steps may have up to 50 meV left. The size correction (after Kumagai and Oba) uses a static permittivity of 17 to 104 by axis.", "This Al has no valence electron left to give once the defect's charge is −1, so at +1 the further holes are on the host's atoms, some of which may have formed a new bond. Only the nearest neighbours are listed, so longer bonds may be left out. HSE06 often makes so wide a gap too narrow, by a few tenths of an eV or, in the widest, by over 2 eV, so levels may lie further from one edge or both than is given, and one just inside the true gap may be missed. The edges' error also passes into the formation energies of charged states, and of those with a shallow or localised carrier.", "The remaining notes are on the crystal's structure and ground state.", "The gap in r²SCAN is typically 20 to 30% too narrow, by our tests."], "caution": "Some of these results are doubtful; see the notes after them.", "structure": {"cell": {"a": 3.589, "c": 5.215}, "sites": [["Hf", "1a", 0, 0, 0], ["Zr", "1c", 0.5, 0.5, 0.5], ["O", "2g", 0, 0.5, 0.1951], ["O", "2g", 0, 0.5, 0.6979]], "relaxed_in": "r²SCAN", "starting_structure": "an ordered model of a disordered alloy, made by putting other elements into a structure from the Materials Project or the Crystallography Open Database and relaxing it with the learned potential PET-OMat"}, "values": {"host_band_gap_eV": 5.96, "stable_charges": [1, -1], "further_charges_may_be_stable": true, "transition_levels": [{"charges": "+1/-1", "above_valence_band_eV": 1.28, "below_conduction_band_eV": 4.68}], "formation_energy_with_fermi_level_at_valence_band_top_eV": {"+1": null, "0": 2.46, "-1": 3.24}, "formation_energy_with_fermi_level_in_mid_gap_eV": 0.26, "growth_for_these_energies": {"favours_the_defect": "most", "chemical_potentials_from_elements_at_0_K_eV": {"Al": -6.62, "Hf": -9.21}, "in_equilibrium_with": ["the phases into which the crystal would decompose, in its place", "O₂ gas at 1000 K and 1 bar", "solid ZrO₂ from the Materials Project", "solid Al₂O₃ from the Materials Project"]}}, "ground_state": {"method": "r²SCAN", "program": "our DFT code", "energy_above_hull_meV_per_atom": 38, "magnetic_order": "none"}, "notes_on_the_results": {"notes": ["Aligned by the mean electrostatic potential, HSE06's valence-band top lies 0.69 eV below r²SCAN's, and its conduction-band bottom 0.43 eV above r²SCAN's, whose gap is 4.84 eV with the supercell's settings. These values leave out spin–orbit coupling, which hardly changes the ground state's gap. Unless it is said below, a deep level stays put while those edges move, so its depth changes by that edge's shift.", "The formation energies and levels are from single points in our DFT code with r²SCAN, at the same k-point, on the structures that VASP relaxed: the perfect cell's and the defect's at charges of +2, +1, 0 and −1. The elements' energies are our DFT code's too, as the chemical potentials are. The structures, the spins, the orbitals that decide which states count and the relaxation that follows a capture are VASP's. So are r²SCAN's own gap and band edges above.", "The level (+1/−1) takes more than one electron at once (negative U), and there the charge 0 lies 0.50 eV higher.", "At a charge of −1, it has 4 O at 1.84 Å, where Hf had 8 O at 2.06 to 2.39 Å (of which 4 O are now 2.67 Å away). At a charge of +1, it has 6 O at 1.81 to 2.52 Å, where Hf had 8 O at 2.06 to 2.39 Å (of which 2 O are now 2.80 to 2.86 Å away), and lies 0.5 Å off the site, and one O atom has moved 1.2 Å off its site.", "These energies put the crystal 38 meV per atom above its competing phases of other formulas, so it is taken as level with them, which narrows the chemical potentials' range or fixes them.", "The following capture's numbers are only for information, and aren't settled, since its level may in truth be shallow. At a charge of 0 the defect can capture an electron from the conduction-band bottom, which frees 5.18 eV. The atoms then move, by 4.1 amu^½ Å in mass-weighted distance, and give 1.85 eV to phonons, so the emission peaks at 3.33 eV. Of that relaxation, 0.42 eV is the correction for the cell's size, mostly for the ions' polarisation beyond it. The motion and its forces are only those within the cell. By the forces that set off that motion, the phonons' mean energy is 50 meV, and so the Huang–Rhys factor is 37. That makes the band 0.72 eV wide at half its height in the cold, and 0.83 eV at 300 K. The two states' parabolas cross 1.5 eV up, which is the classical barrier to capture without light. Any error in HSE06's gap passes into these energies. This capture is at the level (0/−1), 0.78 eV above the valence-band top and 5.18 eV below the conduction-band bottom. That isn't among the levels above, since the state at a charge of 0 misses being stable by 0.50 eV where it comes nearest. In that state, with one unpaired electron and 86% of the atoms' spin on two O, it has 5 O at 1.83 to 2.19 Å, where Hf had 8 O at 2.06 to 2.39 Å (of which 3 O are now 2.65 to 2.82 Å away), and lies 0.3 Å off the site.", "A state at a charge of +2 isn't counted, since a carrier is too loosely held for this method to be trusted on its energy.", "O₂ is taken as no richer than at 1000 K and 1 bar, and all else is at 0 K. With the Fermi level less than 2.72 eV below the conduction-band bottom its energy is below zero, so it would form until it had pushed the Fermi level back.", "With two or more holes, this defect may have a lower structure than the search found, since two O atoms can then bond, and not every pair was tried. So the values that this is likeliest to change aren't given, and the others are for the structures that were found."]}, "run_times": {"this_property": ["Our DFT code, r²SCAN single point, 6 runs: from 4 s (6 atoms, 150 k-points) to 27 s (60 atoms, 1 k-point) on 4 vCPUs, summing to 2.0 min.", "Our DFT code, HSE06 single point with band energies (6 atoms, 72 k-points, bands at 2 k-points): 11 s on 16 vCPUs (AMD EPYC).", "Our DFT code, r²SCAN single point with band energies (6 atoms, 256 k-points, bands at 4 k-points): 5 s on 4 vCPUs (AMD EPYC).", "Our DFT code, r²SCAN DFPT Γ-point phonons, permittivity and Born charges with their ground state (6 atoms, 150 k-points, further k-points of its own for the field's response): 18 s on 4 vCPUs (AMD EPYC).", "pydefect, finite-size charge corrections, 15 runs: 2 s each on 4 vCPUs (AMD EPYC), summing to 30 s.", "Its runs, timed or not, include those on the perfect crystal, and any on an element, but not those behind its hull of competing phases."]}}